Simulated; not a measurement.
{"formula": "NaZnHP2O7", "space_group": "P-1", "property": "band gap", "method": {"name": "HSE06, without phonons or spin–orbit coupling, but for the values that name the coupling", "program": "dft"}, "notes": ["HSE06's band edges were sought on its k-mesh, at points where the ground state's bands lie at or near their edges, and where its own levels pointed to a narrower gap. So a place that symmetry doesn't fix is usually taken from those bands, and is only rough.", "Coordinates of k are in the reciprocal axes of the conventional cell."], "structure": {"cell": {"a": 6.483, "b": 6.523, "c": 6.687, "alpha": 66.48, "beta": 83.99, "gamma": 87.51}, "sites": [["Na", "2i", 0.159, 0.3118, 0.239], ["Zn", "2i", 0.3528, 0.7177, 0.3769], ["H", "2i", 0.2143, 0.5772, 0.7972], ["P", "2i", 0.1412, 0.2615, 0.7196], ["P", "2i", 0.3784, 0.8352, 0.8647], ["O", "2i", 0.0372, 0.7648, 0.3968], ["O", "2i", 0.0903, 0.3829, 0.8708], ["O", "2i", 0.2094, 0.0149, 0.8777], ["O", "2i", 0.2943, 0.7292, 0.7162], ["O", "2i", 0.3303, 0.3648, 0.554], ["O", "2i", 0.3823, 0.6626, 0.0948], ["O", "2i", 0.4207, 0.048, 0.2477]], "relaxed_in": "r²SCAN", "starting_structure": "a measured one from the Crystallography Open Database"}, "values": {"band_gap_eV": 6.81, "gap_type": "indirect", "valence_top_at": "near k = (0.54, 0.23, 0.46)", "conduction_bottom_at": "Γ", "least_direct_gap_eV": 6.91, "least_direct_gap_at": "Γ", "band_gap_with_spin_orbit_eV": 6.81}, "ground_state": {"method": "r²SCAN", "program": "dft", "energy_above_hull_meV_per_atom": 0, "band_gap_eV": 5.5, "magnetic_order": "none"}, "notes_on_the_results": {"notes": ["Spin–orbit coupling doesn't change the gap in r²SCAN on this structure, and so is taken not to change HSE06's."], "on_the_method": {"known_error": "In our tests on 19 crystals other than halides to which it gave over 6 eV, HSE06 missed the measured gap, mostly an edge of absorption, by 0.65 eV on average, and was usually too narrow."}}, "run_times": {"this_property": ["HSE06 single point with band energies (24 atoms, 3×3×3 k-mesh, bands at 8 k-points): 32 s on 16 vCPUs (AMD EPYC).", "r²SCAN+SOC single point with band energies (24 atoms, 48 k-points, with a search for the band edges over many further k-points): 29 s on 16 vCPUs (AMD EPYC).", "Together these used 16 vCPU-minutes.", "Of these, the runs added for a study of the band edges with spin–orbit coupling (methods run: r²SCAN+SOC) used 7.7 vCPU-minutes.", "A calculation may also rest on runs that weren't added for it."]}}